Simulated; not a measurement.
{"formula": "ZrTiSnO6", "space_group": "P4_2nm", "property": "band gap", "method": {"name": "HSE06, without phonons or spin–orbit coupling, but for the values that name the coupling", "program": "dft", "known_error": "In our tests on 25 oxides of early transition metals to which it gave 2 to 4 eV, HSE06 missed the measured gap, mostly an edge of absorption, by 0.4 eV on average, and was usually too wide."}, "notes": ["The change that spin–orbit coupling makes to the gap is from HSE06 made self-consistent with it."], "values": {"band_gap_eV": 3.7, "gap_type": "direct", "valence_top_at": "Γ", "conduction_bottom_at": "Γ", "least_direct_gap_eV": 3.7, "band_gap_with_spin_orbit_eV": 3.7, "least_direct_gap_with_spin_orbit_eV": 3.7}, "structure": {"cell": {"a": 4.747, "c": 9.418}, "sites": [["Zr", "2a", 0, 0, 0], ["Ti", "2a", 0, 0, 0.3313], ["Sn", "2a", 0, 0, 0.6669], ["O", "4c", 0.1888, 0.1888, 0.4948], ["O", "4c", 0.1922, 0.1922, 0.1763], ["O", "4c", 0.2048, 0.2048, 0.8312]], "relaxed_in": "r²SCAN", "starting_structure": "a calculated one from the Alexandria database"}, "ground_state": {"method": "r²SCAN", "program": "dft", "energy_above_hull_meV_per_atom": 62, "band_gap_eV": 2.51, "band_gap_with_spin_orbit_eV": 2.51, "magnetic_order": "none"}, "run_times": {"this_property": ["HSE06 single point with band energies (18 atoms, 75 k-points, bands at 4 k-points): 30 s on 16 vCPUs (AMD EPYC).", "HSE06 single point (18 atoms, 18 k-points): 9 s on 16 vCPUs (AMD EPYC).", "HSE06+SOC single point (18 atoms, 18 k-points): 74 s on 16 vCPUs (AMD EPYC).", "Together these used 30 vCPU-minutes."]}}